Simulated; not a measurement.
{"series": "the reactions of one O vacancy (at O256, a vacancy of O) in a stack of SiO₂ on the polar faces of 4H-SiC, by the reagent", "what_changes": "the reagent", "about": "These values are gathered from the members' own records, and the series may have further members that aren't given here. A pair of members is compared in the methods that have both. The methods disagree on it if two put it in opposite orders, each by more than any stated margin, and it's otherwise too close to tell if one is within that margin. Signs are counted likewise. A percentage is null where the mean size is within the margin. Agreement between methods doesn't show that they're right.", "quantities": [{"quantity": "the barrier from the start, in eV", "methods_and_checks": ["Plane-wave PAW DFT, with waves that fade out about a cutoff of 510 eV and end at 561, the one k-point (¼, ¼, ¼) and 0.01 eV of Gaussian smearing. A learned potential proposed each route, and r²SCAN and HSE06 each relaxed its ends and its elastic band, unless a member's note says otherwise. The other hybrids are single points on HSE06's path, and the other functionals on r²SCAN's. Each member has its own lowest route, so the partner atoms can differ, as well as what the series changes. A route has a start and an end. Each is this route's own local minimum, with the reactants or the products side by side, and their lowest form can lie well under it. A site alone was relaxed once from the clean stack's structure, with no search for lower forms. Against 10 measured activation energies of H₂'s reaction with dangling bonds and of the H's loss, with zero-point terms, HSE06 was 0.35 eV off on average (16% of their size). That missed our marks, but beat predicting no change between like cases. The others' mean misses were: HISS 0.36 eV (17%), r²SCAN 0.39 eV (18%). At the Si and Ge of a channel, its barriers counted from H₂ in the gas were on average 0.33 eV too low (21%), and its energies to free an H atom 0.48 eV too high (18%). Some of the measured barriers count from H₂ dissolved in the oxide, which could move that first error by 0.1 eV (6%) either way. Those are all in Si, SiGe, SiC or SiO₂, and no other material's, passivant's or step's energy was checked."], "members": [{"member": "H₂", "note": "The step is Si–C + H₂ → Si–H + H–C.", "HSE06": 0.85, "HISS": 0.96, "r²SCAN": 0.79, "r²SCAN+rVV10": 0.79, "RPBE": 0.67}, {"member": "H₂O", "note": "The step is Si–C + H₂O → Si–OH + H–C. In r²SCAN the top is that of the reactants' approach, and O283–H285 breaks between later images, so no rates are given. ", "HSE06": 0.19, "HISS": 0.19, "r²SCAN": 0.22, "r²SCAN+rVV10": 0.21, "RPBE": 0.18}], "agreement": {"margin": 0.05, "all methods": {"on_each_member's_sign": {"agree": 2, "disagree": 0}, "on_each_pair's_order": {"agree": 1, "disagree": 0}}, "HISS against HSE06": {"on_each_member's_sign": {"agree": 2, "disagree": 0}, "on_each_pair's_order": {"agree": 1, "disagree": 0}, "mean_difference": 0.055, "mean_absolute_difference_as_percent_of_the_mean_size": 10.6, "mean_absolute_difference_in_changes_between_members_as_percent_of_their_mean_size": 16.7}, "r²SCAN against HSE06": {"on_each_member's_sign": {"agree": 2, "disagree": 0}, "on_each_pair's_order": {"agree": 1, "disagree": 0}, "mean_difference": -0.015, "mean_absolute_difference_as_percent_of_the_mean_size": 8.7, "mean_absolute_difference_in_changes_between_members_as_percent_of_their_mean_size": 13.6}, "r²SCAN+rVV10 against HSE06": {"on_each_member's_sign": {"agree": 2, "disagree": 0}, "on_each_pair's_order": {"agree": 1, "disagree": 0}, "mean_difference": -0.02, "mean_absolute_difference_as_percent_of_the_mean_size": 7.7, "mean_absolute_difference_in_changes_between_members_as_percent_of_their_mean_size": 12.1}, "RPBE against HSE06": {"on_each_member's_sign": {"agree": 2, "disagree": 0}, "on_each_pair's_order": {"agree": 1, "disagree": 0}, "mean_difference": -0.095, "mean_absolute_difference_as_percent_of_the_mean_size": 18.3, "mean_absolute_difference_in_changes_between_members_as_percent_of_their_mean_size": 25.8}}}, {"quantity": "the reverse barrier, in eV", "methods_and_checks": ["Plane-wave PAW DFT, with waves that fade out about a cutoff of 510 eV and end at 561, the one k-point (¼, ¼, ¼) and 0.01 eV of Gaussian smearing. A learned potential proposed each route, and r²SCAN and HSE06 each relaxed its ends and its elastic band, unless a member's note says otherwise. The other hybrids are single points on HSE06's path, and the other functionals on r²SCAN's. Each member has its own lowest route, so the partner atoms can differ, as well as what the series changes. A route has a start and an end. Each is this route's own local minimum, with the reactants or the products side by side, and their lowest form can lie well under it. A site alone was relaxed once from the clean stack's structure, with no search for lower forms. Against 10 measured activation energies of H₂'s reaction with dangling bonds and of the H's loss, with zero-point terms, HSE06 was 0.35 eV off on average (16% of their size). That missed our marks, but beat predicting no change between like cases. The others' mean misses were: HISS 0.36 eV (17%), r²SCAN 0.39 eV (18%). At the Si and Ge of a channel, its barriers counted from H₂ in the gas were on average 0.33 eV too low (21%), and its energies to free an H atom 0.48 eV too high (18%). Some of the measured barriers count from H₂ dissolved in the oxide, which could move that first error by 0.1 eV (6%) either way. Those are all in Si, SiGe, SiC or SiO₂, and no other material's, passivant's or step's energy was checked."], "members": [{"member": "H₂", "note": "The step is Si–C + H₂ → Si–H + H–C.", "HSE06": 2.76, "HISS": 2.96, "r²SCAN": 2.7, "r²SCAN+rVV10": 2.68, "RPBE": 2.68}, {"member": "H₂O", "note": "The step is Si–C + H₂O → Si–OH + H–C. In r²SCAN the top is that of the reactants' approach, and O283–H285 breaks between later images, so no rates are given. ", "HSE06": 3.04, "HISS": 3.18, "r²SCAN": 3.13, "r²SCAN+rVV10": 3.1, "RPBE": 3.12}], "agreement": {"margin": 0.05, "all methods": {"on_each_member's_sign": {"agree": 2, "disagree": 0}, "on_each_pair's_order": {"agree": 1, "disagree": 0}}, "HISS against HSE06": {"on_each_member's_sign": {"agree": 2, "disagree": 0}, "on_each_pair's_order": {"agree": 1, "disagree": 0}, "mean_difference": 0.17, "mean_absolute_difference_as_percent_of_the_mean_size": 5.9, "mean_absolute_difference_in_changes_between_members_as_percent_of_their_mean_size": 21.4}, "r²SCAN against HSE06": {"on_each_member's_sign": {"agree": 2, "disagree": 0}, "on_each_pair's_order": {"agree": 1, "disagree": 0}, "mean_difference": 0.015, "mean_absolute_difference_as_percent_of_the_mean_size": 2.6, "mean_absolute_difference_in_changes_between_members_as_percent_of_their_mean_size": 53.6}, "r²SCAN+rVV10 against HSE06": {"on_each_member's_sign": {"agree": 2, "disagree": 0}, "on_each_pair's_order": {"agree": 1, "disagree": 0}, "mean_difference": -0.01, "mean_absolute_difference_as_percent_of_the_mean_size": 2.4, "mean_absolute_difference_in_changes_between_members_as_percent_of_their_mean_size": 50.0}, "RPBE against HSE06": {"on_each_member's_sign": {"agree": 2, "disagree": 0}, "on_each_pair's_order": {"agree": 1, "disagree": 0}, "mean_difference": 0.0, "mean_absolute_difference_as_percent_of_the_mean_size": 2.8, "mean_absolute_difference_in_changes_between_members_as_percent_of_their_mean_size": 57.1}}}, {"quantity": "the reaction energy, in eV", "methods_and_checks": ["Plane-wave PAW DFT, with waves that fade out about a cutoff of 510 eV and end at 561, the one k-point (¼, ¼, ¼) and 0.01 eV of Gaussian smearing. A learned potential proposed each route, and r²SCAN and HSE06 each relaxed its ends and its elastic band, unless a member's note says otherwise. The other hybrids are single points on HSE06's path, and the other functionals on r²SCAN's. Each member has its own lowest route, so the partner atoms can differ, as well as what the series changes. A route has a start and an end. Each is this route's own local minimum, with the reactants or the products side by side, and their lowest form can lie well under it. A site alone was relaxed once from the clean stack's structure, with no search for lower forms. Against 10 measured activation energies of H₂'s reaction with dangling bonds and of the H's loss, with zero-point terms, HSE06 was 0.35 eV off on average (16% of their size). That missed our marks, but beat predicting no change between like cases. The others' mean misses were: HISS 0.36 eV (17%), r²SCAN 0.39 eV (18%). At the Si and Ge of a channel, its barriers counted from H₂ in the gas were on average 0.33 eV too low (21%), and its energies to free an H atom 0.48 eV too high (18%). Some of the measured barriers count from H₂ dissolved in the oxide, which could move that first error by 0.1 eV (6%) either way. Those are all in Si, SiGe, SiC or SiO₂, and no other material's, passivant's or step's energy was checked."], "members": [{"member": "H₂", "note": "The step is Si–C + H₂ → Si–H + H–C.", "HSE06": -1.91, "HISS": -2.0, "r²SCAN": -1.92, "r²SCAN+rVV10": -1.89, "RPBE": -2.01}, {"member": "H₂O", "note": "The step is Si–C + H₂O → Si–OH + H–C. In r²SCAN the top is that of the reactants' approach, and O283–H285 breaks between later images, so no rates are given. ", "HSE06": -2.85, "HISS": -2.99, "r²SCAN": -2.92, "r²SCAN+rVV10": -2.9, "RPBE": -2.94}], "agreement": {"margin": 0.05, "all methods": {"on_each_member's_sign": {"agree": 2, "disagree": 0}, "on_each_pair's_order": {"agree": 1, "disagree": 0}}, "HISS against HSE06": {"on_each_member's_sign": {"agree": 2, "disagree": 0}, "on_each_pair's_order": {"agree": 1, "disagree": 0}, "mean_difference": -0.115, "mean_absolute_difference_as_percent_of_the_mean_size": 4.8, "mean_absolute_difference_in_changes_between_members_as_percent_of_their_mean_size": 5.3}, "r²SCAN against HSE06": {"on_each_member's_sign": {"agree": 2, "disagree": 0}, "on_each_pair's_order": {"agree": 1, "disagree": 0}, "mean_difference": -0.04, "mean_absolute_difference_as_percent_of_the_mean_size": 1.7, "mean_absolute_difference_in_changes_between_members_as_percent_of_their_mean_size": 6.4}, "r²SCAN+rVV10 against HSE06": {"on_each_member's_sign": {"agree": 2, "disagree": 0}, "on_each_pair's_order": {"agree": 1, "disagree": 0}, "mean_difference": -0.015, "mean_absolute_difference_as_percent_of_the_mean_size": 1.5, "mean_absolute_difference_in_changes_between_members_as_percent_of_their_mean_size": 7.4}, "RPBE against HSE06": {"on_each_member's_sign": {"agree": 2, "disagree": 0}, "on_each_pair's_order": {"agree": 1, "disagree": 0}, "mean_difference": -0.095, "mean_absolute_difference_as_percent_of_the_mean_size": 4.0, "mean_absolute_difference_in_changes_between_members_as_percent_of_their_mean_size": 1.1}}}, {"quantity": "the top's height over the separated reactants, with the site neutral, any molecule in the gas and any carrier at the band edge of 4H-SiC, in eV", "methods_and_checks": ["Plane-wave PAW DFT, with waves that fade out about a cutoff of 510 eV and end at 561, the one k-point (¼, ¼, ¼) and 0.01 eV of Gaussian smearing. A learned potential proposed each route, and r²SCAN and HSE06 each relaxed its ends and its elastic band, unless a member's note says otherwise. The other hybrids are single points on HSE06's path, and the other functionals on r²SCAN's. Each member has its own lowest route, so the partner atoms can differ, as well as what the series changes. A route has a start and an end. Each is this route's own local minimum, with the reactants or the products side by side, and their lowest form can lie well under it. A site alone was relaxed once from the clean stack's structure, with no search for lower forms. Against 10 measured activation energies of H₂'s reaction with dangling bonds and of the H's loss, with zero-point terms, HSE06 was 0.35 eV off on average (16% of their size). That missed our marks, but beat predicting no change between like cases. The others' mean misses were: HISS 0.36 eV (17%), r²SCAN 0.39 eV (18%). At the Si and Ge of a channel, its barriers counted from H₂ in the gas were on average 0.33 eV too low (21%), and its energies to free an H atom 0.48 eV too high (18%). Some of the measured barriers count from H₂ dissolved in the oxide, which could move that first error by 0.1 eV (6%) either way. Those are all in Si, SiGe, SiC or SiO₂, and no other material's, passivant's or step's energy was checked."], "members": [{"member": "H₂", "note": "The step is Si–C + H₂ → Si–H + H–C.", "HSE06": 1.58, "HISS": 1.61, "r²SCAN": 1.47, "r²SCAN+rVV10": 1.37, "RPBE": 1.76}, {"member": "H₂O", "note": "The step is Si–C + H₂O → Si–OH + H–C. In r²SCAN the top is that of the reactants' approach, and O283–H285 breaks between later images, so no rates are given. ", "HSE06": 1.35, "HISS": 1.23, "r²SCAN": 1.19, "r²SCAN+rVV10": 0.96, "RPBE": 2.04}], "agreement": {"margin": 0.05, "all methods": {"on_each_member's_sign": {"agree": 2, "disagree": 0}, "on_each_pair's_order": {"agree": 0, "disagree": 1}}, "HISS against HSE06": {"on_each_member's_sign": {"agree": 2, "disagree": 0}, "on_each_pair's_order": {"agree": 1, "disagree": 0}, "mean_difference": -0.045, "mean_absolute_difference_as_percent_of_the_mean_size": 5.1, "mean_absolute_difference_in_changes_between_members_as_percent_of_their_mean_size": 65.2}, "r²SCAN against HSE06": {"on_each_member's_sign": {"agree": 2, "disagree": 0}, "on_each_pair's_order": {"agree": 1, "disagree": 0}, "mean_difference": -0.135, "mean_absolute_difference_as_percent_of_the_mean_size": 9.2, "mean_absolute_difference_in_changes_between_members_as_percent_of_their_mean_size": 21.7}, "r²SCAN+rVV10 against HSE06": {"on_each_member's_sign": {"agree": 2, "disagree": 0}, "on_each_pair's_order": {"agree": 1, "disagree": 0}, "mean_difference": -0.3, "mean_absolute_difference_as_percent_of_the_mean_size": 20.5, "mean_absolute_difference_in_changes_between_members_as_percent_of_their_mean_size": 78.3}, "RPBE against HSE06": {"on_each_member's_sign": {"agree": 2, "disagree": 0}, "on_each_pair's_order": {"agree": 0, "disagree": 1}, "mean_difference": 0.435, "mean_absolute_difference_as_percent_of_the_mean_size": 29.7, "mean_absolute_difference_in_changes_between_members_as_percent_of_their_mean_size": 221.7}}}]}